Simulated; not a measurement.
{"formula": "RhV2Se4", "space_group": "C2/m", "property": "relaxed structure and formation energy", "method": {"name": "r²SCAN", "program": "dft", "known_error": "On magnetic metals in our tests, it missed measured formation enthalpies by 0.08 eV per atom and volumes by 2% on average. Its competing phases and elements may have used any of our builds. Put on one zero, their energies agreed within 0.13 meV per atom in nine of ten, but about one magnetic run in fifty ended in another state."}, "notes": ["A learned potential took the relaxation's first steps, and DFT finished it. No distortion of lower symmetry was looked for, except any that an order of spins or orbitals brings, so the crystal may be unstable against one.", "The hull is built from a list of measured and predicted phases of these elements, in the same method. Most of those were relaxed by a learned potential and then loosely by DFT, which in a few left the potential's cell as it was.", "In our tests the cohesive energies of 22 transition metals missed by 0.4 eV per atom on average, and a compound carries its elements' errors in proportion.", "The states at the Fermi level are averaged over about 0.1 eV.", "A label such as Se1 counts that element's sites, in the structure's order.", "The formation energy is relative to fcc Rh, bcc V and trigonal Se.", "Our list of phases has no other structure of this formula, so none was compared.", "Without a U, r²SCAN can turn an insulating sulfide or selenide with moments into a metal, as r²SCAN did GaV₄S₈ in our tests, though most such metals had no gap in HSE06 either.", "r²SCAN can give a metal moments that are too large, or that the real one lacks, and can choose the wrong order."], "values": {"formation_energy_eV_per_atom": -0.821, "energy_above_hull_meV_per_atom": 42, "cohesive_energy_eV_per_atom": 4.38, "band_gap_eV": 0.0, "states_at_fermi_level_per_eV_per_atom": 0.44, "unenhanced_sommerfeld_coefficient_mJ_per_K2_per_mol_of_atoms": 1.04, "density_g_per_cm3": 6.6, "volume_Å3_per_atom": 18.71, "magnetic_order": "antiferromagnetic", "kind_of_order_is_decided_in_this_method": true, "net_moment_μB_per_formula_unit": 0.0, "dimensions_of_bonding": 3, "is_polar": false, "nearest_neighbours_Å": {"V–Se": 2.47, "Rh–Se": 2.51}, "neighbours": {"Rh": "6 Se (2 at 2.51 and 4 at 2.55 Å) and 2 V at 3.06 Å [RhSe₆ octahedron]", "V": "6 Se at 2.47 to 2.67 Å, 1 Rh at 3.06 Å and 2 V at 3.17 Å [VSe₆ octahedron, angles 79 to 101°]", "Se1": "3 V (1 at 2.47 and 2 at 2.49 Å) and 1 Rh at 2.51 Å", "Se2": "2 Rh at 2.55 Å and 3 V (1 at 2.65 and 2 at 2.67 Å)"}, "shortest_distances_of_other_pairs_Å": {"Rh–Rh": 3.59}, "lowest_mixture_of_other_formulas": [{"formula": "V3Se4", "space_group": "C2/m", "share_of_atoms": 0.667, "formation_energy_eV_per_atom": -1.047, "structure_is_from": "the Materials Project"}, {"formula": "Rh3Se4", "space_group": "C2/m", "share_of_atoms": 0.333, "formation_energy_eV_per_atom": -0.495, "structure_is_by_analogy": true}], "energy_above_that_mixture_meV_per_atom": 42}, "structure": {"cell": {"a": 12.921, "b": 3.592, "c": 6.288, "beta": 116.13}, "sites": [["Rh", "2a", 0, 0, 0], ["V", "4i", 0.2613, 0, 0.3037], ["Se", "4i", 0.1099, 0, 0.4436], ["Se", "4i", 0.365, 0, 0.0223]], "relaxed_in": "r²SCAN", "before_relaxation": {"source": "a calculated one, made by putting other elements into a structure from the Materials Project or the Crystallography Open Database and relaxing it with the learned potential PET-OMat", "space_group": "C2/m", "cell": {"a": 13.115, "b": 3.373, "c": 6.184, "beta": 115.13}, "sites": [["Rh", "2a", 0, 0, 0], ["V", "4i", 0.256, 0, 0.3182], ["Se", "4i", 0.1054, 0, 0.4518], ["Se", "4i", 0.3567, 0, 0.0187]]}}, "notes_on_the_results": {"notes": ["Through its 6 Se, Rh shares faces with 2 V, edges with 2 Rh, and corners with 12 V. Through its 6 Se, V shares a face with 1 Rh, edges with 6 V, and corners with 6 Rh.", "In its magnetic order, a distortion strains the crystal by up to 0.3% and shifts atoms by up to 0.04 Å, which is averaged out in the structure that is given. Before that averaging, V has 6 Se at 2.46 to 2.70 Å."]}, "run_times": {"relaxation_and_ground_state": ["r²SCAN single point, 5 runs (7 atoms): from 14 s (384 k-points, light settings) to 17 s (480 k-points, light settings) on 4 vCPUs (AMD EPYC), summing to 77 s.", "r²SCAN single point, 31 runs: from 9 s (7 atoms, 432 k-points, spin-polarised, light settings) to 76 s (28 atoms, 180 k-points, spin-polarised) on 16 vCPUs (AMD EPYC), summing to 11 min.", "r²SCAN relaxation, 12 runs: from 14 s (14 atoms, 160 k-points, spin-polarised, 2 steps) to 1.9 min (28 atoms, 80 k-points, spin-polarised, 7 steps) on 16 vCPUs, summing to 8.3 min.", "r²SCAN single point with band energies (14 atoms, 336 k-points, bands at 484 k-points, spin-polarised): 75 s on 16 vCPUs (AMD EPYC).", "Together these used 5.6 vCPU-hours."]}}